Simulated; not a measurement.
{"material": "amorphous Ti₅₄Ta₄₆ oxide", "family": "optical oxide films and glasses", "design": {"base": "Ti", "second": "Ta", "second_percent": 46, "third": null, "third_percent": 0, "fourth": null, "fourth_percent": 0}, "nominal_atomic_percent": {"O": 69.04, "Ta": 14.24, "Ti": 16.72}, "method": "One cell of this glass, which learned potentials quenched from the melt and DFT then relaxed. One cell's values scatter about the glass's. Springs kept the hot anions from pairing. So fast a quench leaves more disorder than a real glass has, and the composition may really crystallise or unmix. VASP then calculated the cells in r²SCAN+rVV10 at one k-point, without spin. A cell counts as relaxed if no force is over 0.15 eV/Å. A learned potential proposes how the ions follow a strain or a field, and directions in which it slides are pinned. That can leave one cell's modulus a fifth too high. The moduli are Voigt's averages, an upper bound. Neighbours are counted within 1.32 times the cation's usual distance to its three nearest anions, and their means are over the cations. The mean bond length averages each kind of bond's median. The formation energy is from the elements' crystals and molecules, whose runs had their own cutoff and k-meshes, with no correction. The electrons' responses are plain r²SCAN's. The spectrum is of independent electrons on a finer mesh, with the empty bands raised by HSE06's shift. Tauc's line is fitted where α is 30,000 to 200,000 per cm, and no gap is given where it ends well below the cells' lowest transitions. The index is at 633 nm, from ε∞ in a finite field, with that spectrum's dispersion.", "check_against_measurements": {"summary": "Against measurements on dense films and bulk glasses of oxides and oxynitrides, this method's mean error, and its root-mean-square error in a change, were: density 1% low and 5% (45 cases); Young's modulus 18% low and 21% (29 cases); index 1% high and 3% (34 cases); dielectric constant κ 3% low and 37% (76 cases); Tauc gap 13% low and 23% (31 cases, and 1 with no value). Over amorphous materials of all sorts, they were 1% high and 2% for 50 bond lengths, and 1% high and 13% for 53 coordination numbers. No formation energy or thermal conductivity was compared.", "properties": {"density": {"bar": "met", "least_change_taken_as_resolved": "12%"}, "Young's modulus": {"bar": "missed, with an error in a change of 21% (23% among films), against a bar of 11% and 64% for predicting no change", "least_change_taken_as_resolved": "26%"}, "refractive index": {"bar": "missed, with an error in a change of 4.1% among films, against a bar of 3.5% and 19% for predicting no change", "least_change_taken_as_resolved": "7%"}, "dielectric constant κ": {"bar": "missed, with an error in a change of 37% (45% among films), against a bar of 15% and 90% for predicting no change", "least_change_taken_as_resolved": "57%"}, "Tauc gap": {"bar": "missed, with an error in a change of 23%, against a bar of 9% and 39% for predicting no change", "least_change_taken_as_resolved": "26%"}, "mean bond length": {"bar": "missed, with an error in a change of 2.7% among films, against a bar of 2% and 22% for predicting no change", "least_change_taken_as_resolved": "4%"}, "mean coordination number": {"bar": "missed, with an error in a change of 13% (15% among films), against a bar of 10% and 69% for predicting no change", "least_change_taken_as_resolved": "17%"}}}, "atoms_in_the_cell": {"O": 67, "Ta": 14, "Ti": 16}, "density_g_per_cm3": 6.183, "youngs_modulus_gpa": 132.828, "mean_coordination": 5.833, "mean_bond_length_angstrom": 1.971, "formation_energy_ev_per_atom": -3.164, "static_dielectric_constant": 21.766, "refractive_index": 2.301, "tauc_gap_ev": 4.099, "bulk_modulus_gpa": 118.558, "shear_modulus_gpa": 50.571, "electronic_dielectric_constant": 5.024, "hse06_gap_between_levels_at_gamma_ev": 4.246, "failures": [], "structure_from_the_learned_potential": {"cubic_cell_side_angstrom": 10.576, "positions_angstrom": {"O": [[5.379, 1.678, 1.299], [3.31, 5.07, 3.963], [0.445, 6.73, 1.832], [5.069, 5.574, 6.733], [8.697, 0.312, 6.641], [4.545, 10.044, 9.956], [0.938, 9.926, 3.304], [6.976, 5.929, 5.19], [2.834, 9.246, 1.624], [7.842, 8.169, 6.007], [5.793, 4.393, 2.956], [2.417, 1.21, 0.542], [0.879, 3.032, 10.388], [5.816, 6.159, 1.148], [6.769, 10.147, 4.455], [3.866, 0.475, 7.38], [0.824, 7.045, 9.49], [7.152, 4.729, 7.617], [5.218, 9.273, 2.151], [8.15, 6.541, 0.764], [6.112, 2.387, 8.629], [9.672, 8.774, 0.164], [8.373, 0.044, 2.191], [3.655, 1.79, 4.902], [0.722, 5.384, 4.434], [5.324, 3.547, 5.151], [1.436, 1.791, 8.185], [0.76, 4.029, 2.508], [6.495, 10.315, 8.069], [3.907, 3.213, 7.396], [2.431, 6.399, 6.488], [3.86, 0.8, 2.828], [9.574, 0.584, 9.225], [7.139, 9.162, 0.554], [7.645, 7.875, 3.068], [1.427, 9.979, 9.458], [2.994, 8.425, 8.096], [2.998, 5.525, 9.091], [7.462, 1.084, 10.187], [3.397, 6.652, 1.742], [8.78, 2.857, 8.34], [7.352, 7.261, 8.864], [5.346, 7.942, 7.314], [3.506, 9.286, 4.437], [4.963, 4.054, 10.401], [9.336, 10.203, 4.509], [9.429, 3.931, 5.649], [7.568, 3.659, 0.883], [6.626, 1.86, 3.69], [0.906, 8.524, 6.392], [1.687, 0.45, 5.793], [9.954, 7.573, 4.802], [8.56, 5.34, 3.158], [7.013, 2.057, 6.403], [5.02, 7.117, 3.877], [4.826, 7.024, 9.703], [1.217, 1.809, 3.19], [0.53, 4.523, 7.947], [2.265, 4.825, 0.768], [9.403, 2.031, 3.984], [8.963, 6.269, 7.168], [1.444, 3.041, 5.635], [3.505, 3.231, 2.222], [9.736, 8.929, 7.963], [10.02, 5.205, 10.269], [2.1, 7.391, 3.723], [10.351, 0.757, 1.033]], "Ta": [[7.806, 1.16, 8.152], [4.893, 2.431, 3.452], [1.903, 5.695, 2.64], [2.673, 1.844, 6.758], [0.745, 1.151, 9.854], [3.752, 6.693, 7.77], [9.297, 4.431, 7.412], [6.64, 7.47, 10.536], [6.253, 2.627, 0.017], [0.233, 3.401, 4.335], [6.968, 6.745, 6.998], [2.458, 0.202, 4.102], [5.739, 3.507, 6.998], [0.958, 8.548, 8.382]], "Ti": [[4.769, 9.731, 8.194], [6.951, 9.502, 2.772], [8.784, 10.347, 0.335], [10.17, 0.501, 3.009], [3.847, 8.203, 2.952], [3.883, 10.513, 1.054], [7.866, 0.957, 4.913], [1.961, 2.807, 1.529], [1.185, 7.029, 5.216], [7.247, 5.097, 1.928], [5.009, 5.412, 4.416], [4.066, 5.612, 0.221], [8.367, 6.787, 4.282], [1.056, 4.829, 9.673], [10.011, 6.963, 0.405], [9.488, 9.079, 6.105]]}}, "structure_relaxed_by_dft": {"cubic_cell_side_angstrom": 10.549, "positions_angstrom": {"O": [[5.346, 1.624, 1.255], [3.272, 5.067, 3.922], [0.348, 6.547, 1.652], [5.068, 5.564, 6.713], [8.735, 0.333, 6.633], [4.523, 9.985, 9.928], [0.908, 9.872, 3.34], [6.958, 5.912, 5.167], [2.806, 9.267, 1.635], [7.808, 8.189, 6.004], [5.75, 4.377, 2.955], [2.406, 1.245, 0.538], [0.78, 3.065, 10.381], [5.768, 6.176, 1.174], [6.728, 10.113, 4.463], [3.902, 0.486, 7.35], [0.877, 6.991, 9.457], [7.155, 4.756, 7.651], [5.202, 9.219, 2.117], [8.105, 6.466, 0.724], [6.117, 2.378, 8.618], [9.654, 8.701, 0.166], [8.346, 0.022, 2.208], [3.682, 1.779, 4.917], [0.681, 5.419, 4.423], [5.327, 3.551, 5.149], [1.477, 1.776, 8.192], [0.732, 4.004, 2.555], [6.516, 10.277, 8.071], [3.939, 3.223, 7.4], [2.43, 6.412, 6.441], [3.89, 0.776, 2.854], [9.557, 0.551, 9.217], [7.14, 9.142, 0.548], [7.602, 7.811, 3.067], [1.415, 9.945, 9.468], [2.996, 8.413, 8.072], [2.983, 5.499, 9.07], [7.474, 1.083, 10.193], [3.33, 6.657, 1.695], [8.763, 2.85, 8.347], [7.344, 7.271, 8.839], [5.325, 7.93, 7.274], [3.473, 9.232, 4.428], [4.955, 4.042, 10.409], [9.272, 10.181, 4.497], [9.527, 3.941, 5.852], [7.556, 3.648, 0.895], [6.625, 1.846, 3.653], [0.907, 8.551, 6.373], [1.703, 0.466, 5.795], [9.924, 7.606, 4.774], [8.534, 5.279, 3.156], [7.017, 2.047, 6.392], [4.992, 7.095, 3.854], [4.813, 6.985, 9.653], [1.225, 1.776, 3.198], [0.759, 4.399, 7.876], [2.26, 4.757, 0.767], [9.374, 2.044, 4.024], [8.96, 6.274, 7.082], [1.519, 3.067, 5.615], [3.486, 3.185, 2.24], [9.705, 8.871, 7.967], [9.795, 5.222, 9.669], [2.019, 7.395, 3.635], [10.323, 0.73, 1.05]], "Ta": [[7.822, 1.145, 8.138], [4.882, 2.438, 3.47], [1.838, 5.685, 2.606], [2.699, 1.882, 6.742], [0.753, 1.167, 9.841], [3.748, 6.685, 7.74], [9.361, 4.521, 7.677], [6.598, 7.46, 10.507], [6.246, 2.608, 0.019], [0.187, 3.441, 4.437], [6.963, 6.747, 6.971], [2.448, 0.21, 4.092], [5.779, 3.516, 6.997], [0.966, 8.532, 8.368]], "Ti": [[4.772, 9.71, 8.159], [6.915, 9.463, 2.803], [8.748, 10.319, 0.355], [10.153, 0.506, 3.015], [3.809, 8.183, 2.929], [3.885, 10.507, 1.048], [7.846, 0.982, 4.898], [1.925, 2.811, 1.558], [1.17, 7.063, 5.185], [7.195, 5.075, 1.935], [4.957, 5.408, 4.425], [4.045, 5.588, 0.231], [8.364, 6.736, 4.268], [1.086, 4.826, 9.57], [9.898, 6.917, 0.238], [9.465, 9.071, 6.095]]}}, "run_times": ["melt and quench on the learned potential PET-MAD-S 1.6 (with VASP's single points, to correct its pressure), 6 runs (97 to 100 atoms): 6,139 to 10,941 s each on 4 vCPUs (AMD EPYC).", "r²SCAN+rVV10 relaxation in VASP, 6 runs (97 to 100 atoms): 467 to 6,680 s each on 16 vCPUs (AMD EPYC, Intel Xeon).", "r²SCAN response to a field in VASP, 4 runs (97 to 100 atoms): 965 to 3,062 s each on 16 vCPUs (AMD EPYC, Intel Xeon).", "r²SCAN+rVV10 force constants in VASP, 4 runs (97 to 100 atoms): 601 to 1,209 s each on 16 vCPUs (AMD EPYC, Intel Xeon).", "r²SCAN+rVV10 elastic constants in VASP, 6 runs (97 to 100 atoms): 786 to 1,702 s each on 16 vCPUs (AMD EPYC, Intel Xeon).", "HSE06 levels in VASP, 4 runs (97 to 100 atoms): 278 to 344 s each on 16 vCPUs (AMD EPYC).", "r²SCAN optical spectrum in VASP, 4 runs (97 to 100 atoms): 575 to 1,080 s each on 16 vCPUs (AMD EPYC, Intel Xeon)."]}